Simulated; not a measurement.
{"formula": "CaLaFeVO6", "space_group": "Pc", "property": "band gap", "method": {"name": "HSE06, without phonons or spin–orbit coupling", "program": "dft", "known_error": "In our tests on 44 magnetic insulators of 3d metals, HSE06 missed the measured gap, mostly an edge of absorption, by 0.7 eV on average, and was usually too wide."}, "notes": ["HSE06 can hold up moments and open a false gap in a compound that is really a metal, as many with one d electron or a mixed valence are.", "Coordinates of k are in the reciprocal axes of the conventional cell.", "The remaining notes are on the crystal's structure and ground state.", "r²SCAN+U can choose the wrong magnetic order, or give one to a crystal that really has none."], "caution": "The crystal's structure or ground state is in some doubt; see the notes after the results.", "structure": {"cell": {"a": 5.472, "b": 5.54, "c": 9.368, "beta": 125.65}, "sites": [["Ca", "2a", 0, 0.2072, 0], ["La", "2a", 0.4787, 0.2789, 0.4996], ["Fe", "2a", 0.2374, 0.251, 0.7507], ["V", "2a", 0.7361, 0.2498, 0.2486], ["O", "2a", 0.0558, 0.033, 0.2877], ["O", "2a", 0.4122, 0.4581, 0.2092], ["O", "2a", 0.486, 0.0302, 0.7132], ["O", "2a", 0.5791, 0.2627, 0.0114], ["O", "2a", 0.9118, 0.2327, 0.4902], ["O", "2a", 0.9905, 0.4652, 0.793]], "relaxed_in": "r²SCAN+U (U = 2.5 eV on Fe and 1 eV on V)", "starting_structure": "a calculated one from the Materials Project"}, "values": {"band_gap_eV": 2.36, "gap_type": "indirect, but nearly direct", "valence_top_at": "zone-boundary point k = (0.5, 0.5, −0.5)", "conduction_bottom_at": "Γ", "least_direct_gap_eV": 2.38, "least_direct_gap_at": "zone-boundary point k = (0.5, 0.5, −0.5)", "sizes_of_the_largest_moments_within_atomic_spheres_μB": {"Fe": 4.01, "V": 0.75}}, "ground_state": {"method": "r²SCAN+U", "program": "dft", "energy_above_hull_meV_per_atom": 18, "band_gap_eV": 0.97, "magnetic_order": "antiferromagnetic"}, "notes_on_the_results": {"notes": ["The remaining notes are on the crystal's structure and ground state.", "One compound that might be among its lowest competing phases, Ca₃Fe₂V₃O₁₂ (structure by analogy, space group Ia-3d, with 80 atoms in its primitive cell), went uncalculated, so the energy above the hull may be too low.", "The lowest calculated mixture of competing phases rests on the fitted energy of Fe, with which that metal's compounds are usually off by 0.1 eV for each of its atoms, and seldom by over 0.3. Alloys and other metal-rich compounds of Fe are left out in r²SCAN+U, and one of them might lower the mixture."]}, "run_times": {"this_property": ["HSE06 single point with band energies (20 atoms, 36 k-points, bands at 6 k-points, spin-polarised): 1.9 min on 16 vCPUs (AMD EPYC)."]}}